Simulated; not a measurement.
{"formula": "Ag2HgGeTe3Se", "space_group": "Cm", "property": "point defect", "of": {"defect": "Se vacancy"}, "method": {"name": "HSE06 supercell at one k-point, with the atoms held where r²SCAN+rVV10 left them after a search in PBEsol, and corrected for its size", "program": "VASP 6.6.1, with our DFT code for the band gap and the permittivities, and pydefect 0.10.1 for the correction", "known_error": "Seven anion vacancies' levels were 0.5 eV from measured ones on average."}, "notes": ["The remaining notes are on the crystal's structure and ground state.", "The ground state's two gaps alone don't show whether spin–orbit coupling has inverted the bands.", "r²SCAN+rVV10 puts Cu's and Ag's filled d levels too high, so such a compound's gap is typically 0.6 to 1.1 eV too narrow, and can close.", "With spin–orbit coupling a gap in r²SCAN+rVV10 is usually too narrow, unless the bands are inverted, so it needn't be nearer the real one than the gap without."], "caution": "Some of these results are doubtful; see the notes after them.", "values": {"host_band_gap_eV": 0.52, "stable_charges": [0], "further_charges_may_be_stable": true, "transition_levels": []}, "structure": {"cell": {"a": 8.814, "b": 8.83, "c": 7.515, "beta": 125.11}, "sites": [["Ag", "4b", 0, 0.2282, 0], ["Hg", "2a", 0.5667, 0, 0.4969], ["Ge", "2a", 0.0344, 0, 0.4705], ["Te", "2a", 0.6693, 0, 0.2061], ["Te", "4b", 0.1261, 0.2315, 0.7309], ["Se", "2a", 0.1574, 0, 0.2616]], "relaxed_in": "r²SCAN+rVV10", "starting_structure": "a calculated one from the Open Quantum Materials Database"}, "ground_state": {"method": "r²SCAN+rVV10", "program": "our DFT code", "energy_above_hull_meV_per_atom": 27, "magnetic_order": "none"}, "notes_on_the_results": {"notes": ["Charges from +2 to 0 were calculated, in a supercell of 48 atoms whose images lie 11.6 Å apart. There, at one mean-value k-point, away from Γ, VASP relaxed six defect structures with PBEsol, and then, with r²SCAN+rVV10, the best at each charge that the defect held. A relaxation stops, often at its first step in the second functional, once it is predicted to gain under 4 meV more in the first or 8 meV in the second, and that gain is counted. One that runs out of steps may have up to 50 meV left. The size correction (after Kumagai and Oba) uses a static permittivity taken as 13.0 to 16.6 by axis. In our DFT code's perturbation theory with r²SCAN a polar vibration is too near zero in frequency to fix the permittivity, and that vibration is taken as real and very soft. That functional gives this crystal a direct gap of only 0.18 eV, so the permittivity is a rough one, from a coarse k-mesh that avoids the points of high symmetry.", "VASP then ran HSE06 on one of the defect's structures and on the perfect cell, with the atoms held. Those are the states that were stable in r²SCAN or might become so, and the hybrid hasn't tested any other charge. The valence-band top is the perfect cell's highest level, moved by r²SCAN's step from its k-point to the true top, and the gap of 0.5 eV is HSE06's by our DFT code. These values leave out spin–orbit coupling, which narrows the ground state's gap by 0.11 eV.", "The defect is neutral at every Fermi level, with no level found in the gap. No positive state was found to be stable in the gap. No negative state was found to be stable in the gap.", "Counting from the valence-band top, the study from r²SCAN+rVV10's energies, in the same gap, has no level in the gap.", "At a charge of 0, its nearest Ge (at first 2.37 Å away) moves about 0.45 Å inwards, and its 2 nearest Ag (at first 2.59 Å away) move about 0.6 Å outwards.", "No run was made at a negative charge, since the search stops where PBEsol shows no level of the defect's own for more electrons, so such a state isn't ruled out.", "The remaining notes are on the crystal's structure and ground state.", "The crystal's relaxation moved far from the starting structure."]}, "run_times": {"this_property": ["Our DFT code, r²SCAN single point, 2 runs (8 atoms): 5 s (36 k-points) and 20 s (180 k-points) on 4 vCPUs.", "Our DFT code, r²SCAN single point with band energies, 3 runs (8 atoms): from 15 s (100 k-points, bands at 5 k-points) to 36 s (100 k-points, bands at 146 k-points) on 4 vCPUs, summing to 66 s.", "Our DFT code, r²SCAN single point with band energies (8 atoms, 100 k-points, bands at 5 k-points): 3 s on one H100 GPU.", "Our DFT code, HSE06 single point with band energies, 2 runs (8 atoms, 75 k-points): 1.9 min (bands at 2 k-points) and 3.6 min (bands at 5 k-points) on 16 vCPUs (AMD EPYC).", "Our DFT code, HSE06 single point (8 atoms, 75 k-points): 72 s on 16 vCPUs (AMD EPYC).", "Our DFT code, r²SCAN DFPT permittivity and Born charges with their ground state (8 atoms, 32 k-points): 5.5 min on 4 vCPUs (AMD EPYC 9R45).", "Our DFT code, r²SCAN DFPT Γ-point phonons with their ground state (8 atoms, 32 k-points): 24 min on 4 vCPUs (AMD EPYC 9R45).", "pydefect, finite-size charge corrections, 3 runs: 2 s each on 4 vCPUs, summing to 6 s.", "Its runs, timed or not, include those on the perfect crystal, and the semilocal search for the defect's structures."]}}